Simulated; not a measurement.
{"formula": "Mg2ZnN2", "space_group": "I4/mmm", "property": "point defect", "of": {"defect": "interstitial Mg"}, "method": {"name": "r²SCAN supercell at one k-point, searched from several starting structures in PBEsol, corrected for its size, and set against HSE06's band edges", "program": "VASP 6.6.1, with our DFT code for the band edges and the permittivity, and pydefect 0.10.1 for the correction"}, "notes": ["Charges from +2 to 0 were calculated, in a supercell of 65 atoms whose images lie 10.0 Å apart. There, at one mean-value k-point, away from Γ, VASP relaxed six defect structures with PBEsol, and then, with r²SCAN, the best at each charge that the defect held. A relaxation stops, often at its first step in the second functional, once it is predicted to gain under 4 meV more in the first or 8 meV in the second, and that gain is counted. One that runs out of steps may have up to 50 meV left. The size correction (after Kumagai and Oba) uses a static permittivity of 11.7 to 12.7 by axis.", "Only its likeliest places were calculated, so a lower one may have been missed. Only the nearest neighbours are listed, so longer bonds may be left out."], "caution": "Some of these results are doubtful; see the notes after them.", "structure": {"cell": {"a": 3.128, "c": 12.132}, "sites": [["Mg", "4e", 0, 0, 0.3277], ["Zn", "2a", 0, 0, 0], ["N", "4e", 0, 0, 0.1504]], "relaxed_in": "r²SCAN", "starting_structure": "a calculated one, made by putting other elements into a structure from the Materials Project or the Crystallography Open Database and relaxing it with the learned potential PET-OMat"}, "values": {"host_band_gap_eV": 1.33, "stable_charges": [2, 1, 0], "further_charges_may_be_stable": true, "transition_levels": [{"charges": "+2/+1", "above_valence_band_eV": 1.18, "below_conduction_band_eV": 0.15, "kind": "shallow donor"}, {"charges": "+1/0", "above_valence_band_eV": 1.29, "below_conduction_band_eV": 0.04, "kind": "shallow donor"}], "formation_energy_with_fermi_level_at_valence_band_top_eV": {"+2": 2.26, "+1": 3.44, "0": 4.74}, "formation_energy_with_fermi_level_in_mid_gap_eV": 3.59, "growth_for_these_energies": {"chemical_potentials_from_elements_at_0_K_eV": {"Mg": -1.33}, "in_equilibrium_with": ["the phases into which the crystal would decompose, in its place", "elemental Zn", "solid Mg₃N₂ from the Materials Project", "solid Mg₅Zn₄N₆ from our own calculations"]}}, "ground_state": {"method": "r²SCAN", "program": "our DFT code", "energy_above_hull_meV_per_atom": 62, "magnetic_order": "none"}, "notes_on_the_results": {"notes": ["Aligned by the mean electrostatic potential, HSE06's valence-band top lies 0.57 eV below r²SCAN's, and its conduction-band bottom 0.01 eV above r²SCAN's, whose gap is 0.75 eV with the supercell's settings. Unless it is said below, a deep level stays put while those edges move, so its depth changes by that edge's shift.", "The level (+2/+1) is shallow: no deeper state of its electron was found by a search that began in PBEsol, and a hydrogen-like model with a calculated band mass of 0.42 free-electron masses binds it by roughly 0.15 eV. The level (+1/0) is shallow: no deeper state of its electron was found by a search that began in PBEsol, and a hydrogen-like model with a calculated band mass of 0.42 free-electron masses binds it by roughly 0.038 eV.", "At a charge of +2, it has 4 N at 2.22 Å and 2 Zn at 2.39 Å, and 2 Zn atoms have moved 0.8 Å away from it.", "By these energies the crystal can't form from N₂ at 1000 K and 1 bar (−1.03 eV for N), so, of the growths that its competing phases allow, the one that needs the least of that gas is taken, whether or not it is the best. These energies put the crystal 45 meV per atom above its competing phases of other formulas, so it is taken as level with them, which narrows the chemical potentials' range or fixes them. From its element at 0 K, whatever else that would form, it costs 1.33 eV less.", "No run was made at a negative charge, since the search stops where PBEsol shows no level of the defect's own for more electrons, so such a state isn't ruled out.", "The remaining notes are on the crystal's structure and ground state.", "The crystal lies 62 meV per atom above another structure of this formula, one from our own calculations in space group I4/mmm too but with its atoms arranged differently.", "At its size, the gap in r²SCAN is typically 20 to 40% too narrow, by our tests, and can be under half the real one."], "on_the_method": {"known_error": "This sort of defect wasn't checked systematically, but donors' levels deeper than 0.1 eV were 0.4 eV from measured ones on average, and anion vacancies' 0.6 eV; formation energies were 0.5 eV off for Schottky and Frenkel pairs, nearly all in halides, and a like calculation of neutral oxygen vacancies was 0.8 eV off."}}, "run_times": {"this_property": ["Our DFT code, r²SCAN single point (5 atoms, 144 k-points): 3 s on 4 vCPUs (Intel Xeon Platinum 8488C).", "Our DFT code, HSE06 single point with band energies (5 atoms, 243 k-points, bands at 2 k-points): 17 s on 16 vCPUs (Intel Xeon).", "Our DFT code, r²SCAN single point with band energies (5 atoms, 486 k-points, bands at 4 k-points): 3 s on 4 vCPUs (Intel Xeon 6975P-C).", "Our DFT code, r²SCAN DFPT Γ-point phonons, permittivity and Born charges with their ground state (5 atoms, 400 k-points, further k-points of its own for the field's response): 14 s on 16 vCPUs (AMD EPYC).", "pydefect, finite-size charge corrections, 5 runs: 1 to 3 s each on 4 vCPUs (AMD EPYC), summing to 10 s.", "Its runs, timed or not, include those on the perfect crystal, and any on an element, but not those behind its hull of competing phases."]}}